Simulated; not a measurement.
{"formula": "C25H31O2Rh", "space_group": "P1", "property": "refractive index and optical absorption", "method": {"name": "r²SCAN+rVV10 by independent particles, moved to HSE06's gap, without excitons, local fields, phonons or spin–orbit coupling", "program": "dft", "known_error": "In our tests on three crystals of molecules or rare-gas atoms the refractive index was 6 to 9% too high, partly because their relaxed cells are denser than the measured ones."}, "notes": ["If this gap lies between the filled and the empty d levels of Rh, excitations within that shell can absorb light far below it.", "The onsets rest on HSE06's gap, which is too narrow in such crystals, and leave out excitons, which lower a real edge and so take back much of that error, or reverse it. In our two tests, that gap lay 0.3 and 0.4 eV above the measured edge of absorption.", "The remaining notes are on the crystal's structure and ground state.", "In a crystal of molecules, the gap in r²SCAN+rVV10 was typically 35 to 45% narrower than by G₀W₀ in our tests."], "values": {"refractive_index_at_long_wavelengths": 1.77, "electronic_permittivity": 3.15, "refractive_index_at_589_nm": 1.82, "refractive_index_at_589_nm_by_polarisation": {"at 47° from b": 1.68, "at 39° from a": 1.86, "at 51° from c": 1.91}, "birefringence_at_long_wavelengths": 0.193, "birefringence_at_589_nm": 0.23, "abbe_number": 23, "onset_of_direct_absorption_at_1_per_μm_eV": 4.02, "onset_above_band_gap_eV": 0.53, "onset_of_direct_absorption_at_10_per_μm_eV": 4.05, "direct_absorption_at_589_nm_per_μm": 0, "efficiency_of_an_ideal_solar_cell_0.5_μm_thick_by_direct_absorption_percent": 0.2}, "structure": {"cell": {"a": 6.205, "b": 8.365, "c": 10.034, "alpha": 72.69, "beta": 84.49, "gamma": 89.39}, "sites": [["Rh", "1a", -0.0039, -0.0017, 0.0025], ["H", "1a", 0.05, 0.0491, 0.3679], ["H", "1a", 0.1211, 0.2738, 0.1675], ["H", "1a", 0.0928, 0.7173, 0.7012], ["H", "1a", 0.1394, 0.8495, 0.2479], ["H", "1a", 0.2096, 0.6689, 0.5506], ["H", "1a", 0.1906, 0.5138, 0.7143], ["H", "1a", 0.2286, 0.5934, 0.219], ["H", "1a", 0.2712, 0.4767, 0.966], ["H", "1a", 0.3865, 0.0672, 0.0847], ["H", "1a", 0.4761, 0.5323, 0.0547], ["H", "1a", 0.4701, 0.9505, 0.5225], ["H", "1a", 0.56, 0.2092, 0.5067], ["H", "1a", 0.5092, 0.7969, 0.13], ["H", "1a", 0.5455, 0.4317, 0.9259], ["H", "1a", 0.5307, 0.1157, 0.2099], ["H", "1a", 0.5631, 0.4372, 0.2856], ["H", "1a", 0.5182, 0.818, 0.2979], ["H", "1a", 0.5747, 0.4667, 0.6706], ["H", "1a", 0.6033, 0.6311, 0.5128], ["H", "1a", 0.6679, 0.1803, 0.9066], ["H", "1a", 0.7113, 0.8307, 0.914], ["H", "1a", 0.7378, 0.0357, 0.692], ["H", "1a", 0.7779, 0.6222, 0.6436], ["H", "1a", 0.8191, 0.6817, 0.8361], ["H", "1a", 0.8402, 0.8867, 0.6113], ["H", "1a", 0.7758, 0.0317, 0.3464], ["H", "1a", 0.8545, 0.3172, 0.216], ["H", "1a", 0.8677, 0.7049, 0.1696], ["H", "1a", 0.8913, 0.299, 0.6059], ["H", "1a", 0.8933, 0.5262, 0.3825], ["H", "1a", 0.9754, 0.3221, 0.9488], ["C", "1a", 0.0361, 0.3271, 0.5331], ["C", "1a", 0.0384, 0.455, 0.4083], ["C", "1a", 0.2064, 0.1018, 0.7073], ["C", "1a", 0.2214, 0.2334, 0.5694], ["C", "1a", 0.2209, 0.6476, 0.6627], ["C", "1a", 0.2273, 0.4943, 0.3176], ["C", "1a", 0.3115, 0.8249, 0.8616], ["C", "1a", 0.3216, 0.9535, 0.7319], ["C", "1a", 0.4116, 0.2746, 0.4787], ["C", "1a", 0.4138, 0.4049, 0.3542], ["C", "1a", 0.4379, 0.5235, 0.9531], ["C", "1a", 0.4439, 0.7009, 0.687], ["C", "1a", 0.4676, 0.6909, 0.8428], ["C", "1a", 0.4837, 0.8937, 0.6343], ["C", "1a", 0.5439, 0.0535, 0.1277], ["C", "1a", 0.5898, 0.8661, 0.1885], ["C", "1a", 0.6117, 0.6007, 0.626], ["C", "1a", 0.6945, 0.7764, 0.8288], ["C", "1a", 0.7094, 0.9109, 0.6835], ["C", "1a", 0.7173, 0.1409, 0.0127], ["C", "1a", 0.8289, 0.829, 0.1785], ["C", "1a", 0.8994, 0.2231, 0.0372], ["C", "1a", 0.9547, 0.2267, 0.1793], ["C", "1a", 0.9374, 0.0531, 0.2896], ["C", "1a", 0.9884, 0.9138, 0.2235], ["O", "1a", 0.0706, 0.1367, 0.7995], ["O", "1a", 0.2046, 0.8127, 0.9785]], "relaxed_in": "r²SCAN+rVV10", "starting_structure": "a measured one from the Crystallography Open Database"}, "ground_state": {"method": "r²SCAN+rVV10", "program": "dft", "energy_above_hull_meV_per_atom": 138, "magnetic_order": "none"}, "notes_on_the_results": {"notes": ["Every transition is moved up by 1.17 eV, which makes the least direct gap 3.50 eV, as in HSE06. That is also its band gap, to within 0.02 eV.", "The transition across r²SCAN+rVV10's least direct gap, at Γ, is forbidden or nearly so: its Kane energy 2|p|²/m is under 0.01 eV. The first transition at that point whose mean Kane energy is 1 eV or more lies 1.22 eV higher.", "Direct absorption that is under 1 per μm, but can still matter in a thick piece, begins at the least direct gap of 3.50 eV.", "Some polarisation reaches 1 per μm at 3.50 eV, and each has done so by 4.47 eV. But they don't all reach it at once until 4.69 eV.", "Up to 10 eV, the mean ε₂, smoothed by 0.1 eV, has peaks of 2.0 at 4.1 eV, 2.3 at 4.8 eV, 1.4 at 5.3 eV and 3.6 at 6.6 eV.", "The remaining notes are on the crystal's structure and ground state.", "Its volume ends 7% smaller than in the measured structure from which it began. The calculation leaves out thermal and zero-point expansion."]}, "run_times": {"this_property": ["HSE06 single point with band energies (59 atoms, 24 k-points, bands at 6 k-points): 66 s on 32 vCPUs (Intel Xeon).", "r²SCAN+rVV10 single point with independent-particle optics (59 atoms, 45 k-points, 215 bands, k·p interpolation between the k-points): 64 s on 16 vCPUs (AMD EPYC).", "r²SCAN+rVV10 single point with independent-particle optics (59 atoms, 45 k-points, 1 k-point for the optics, 79 empty bands): 85 s on 16 vCPUs (Intel Xeon).", "Together these used 75 vCPU-minutes."]}}